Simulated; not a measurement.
{"material": "amorphous Al₆₀La₃₃Mg₇ oxynitride with 21% N", "nominal_atomic_percent": {"Al": 25.8, "La": 14.19, "Mg": 3.01, "N": 11.97, "O": 45.03}, "how_its_cells_were_made": "The learned potential PET-MAD-S 1.6 cooled 6 melts of about 100 atoms (starting temperature 3500 to 4000 K) at 77 to 88 K/ps, with its pressure corrected to DFT's, to 45% of their starting temperature, and then to 300 K in a few ps. VASP, in r²SCAN+rVV10 without spin, then relaxed each glass's atoms and volume at 0 K. Springs kept the hot anions from pairing. So fast a quench leaves more disorder than a real glass has, and the composition may really crystallise or unmix.", "cell": "Number 1 of 6. One cell's values scatter about the glass's.", "atoms_in_the_cell": {"Al": 26, "La": 14, "Mg": 3, "N": 12, "O": 45}, "structure": {"method": "A learned potential's quench, last relaxed in r²SCAN+rVV10 by our DFT code.", "cubic_cell_side_angstrom": 11.079, "positions_angstrom": {"Al": [[10.38, 2.89, 9.27], [9.26, 5.74, 4.61], [4.76, 5.58, 5.22], [5.89, 1.39, 7.71], [6.41, 6.59, 3.15], [1.49, 1.44, 10.94], [5.56, 8.03, 7.18], [8.7, 8.62, 3.55], [5.81, 9.26, 2.43], [3.05, 5.61, 7.55], [10.66, 6.71, 0.29], [8.63, 1.98, 6.57], [8.15, 10.13, 0.92], [9.48, 1.67, 0.77], [6.89, 3.71, 4.53], [0.32, 7.91, 3.11], [4.1, 3.17, 6.42], [1.53, 8.85, 0.09], [6.69, 1.38, 2.14], [8.68, 8.21, 6.57], [1.8, 5.63, 4.57], [3.67, 8.0, 9.3], [9.9, 8.77, 9.52], [9.22, 2.53, 3.7], [2.83, 0.92, 5.84], [1.8, 4.48, 9.95]], "La": [[5.13, 3.36, 10.29], [3.01, 9.07, 4.54], [8.09, 0.76, 9.43], [0.22, 3.42, 6.29], [0.38, 3.94, 1.74], [10.72, 10.69, 6.18], [6.55, 10.37, 5.22], [0.5, 0.03, 2.32], [7.0, 7.34, 10.63], [4.3, 10.79, 0.14], [7.16, 4.97, 7.63], [3.61, 2.48, 3.11], [3.47, 6.51, 1.66], [0.04, 6.43, 8.14]], "Mg": [[3.43, 0.43, 8.37], [1.85, 9.26, 8.11], [8.91, 4.83, 10.42]], "N": [[4.4, 1.36, 6.75], [7.85, 0.82, 0.81], [9.91, 1.73, 7.87], [5.15, 3.81, 5.04], [1.85, 10.82, 6.82], [7.41, 2.36, 3.47], [0.78, 3.04, 10.34], [0.51, 7.96, 1.31], [6.92, 8.31, 3.52], [10.27, 2.04, 2.34], [2.58, 7.3, 8.01], [9.43, 7.06, 9.98]], "O": [[9.07, 2.81, 10.52], [0.55, 9.43, 4.08], [9.19, 9.68, 2.25], [10.81, 0.68, 0.06], [0.88, 5.89, 10.46], [5.19, 2.04, 1.32], [1.98, 1.9, 1.6], [3.46, 9.75, 9.15], [2.2, 4.52, 3.24], [4.73, 6.44, 3.74], [5.63, 6.43, 6.47], [8.92, 6.5, 6.25], [3.08, 5.58, 5.77], [4.1, 8.92, 2.44], [3.08, 1.38, 10.06], [3.34, 4.67, 10.86], [1.68, 4.62, 8.14], [7.37, 0.76, 6.88], [6.98, 5.08, 9.97], [6.5, 9.37, 0.81], [8.88, 9.35, 5.19], [5.35, 7.67, 8.94], [1.82, 7.13, 3.68], [4.29, 4.3, 7.82], [9.79, 5.36, 1.04], [8.68, 9.71, 10.33], [3.14, 8.0, 10.98], [9.82, 7.2, 3.65], [2.42, 2.69, 5.72], [7.98, 3.5, 6.01], [6.63, 2.81, 8.41], [4.77, 9.17, 6.08], [7.16, 8.71, 7.18], [5.65, 0.56, 9.26], [1.99, 10.5, 0.56], [9.86, 4.45, 8.5], [5.94, 10.98, 2.95], [9.93, 8.86, 7.68], [7.47, 5.42, 4.03], [0.59, 8.94, 9.64], [9.73, 1.57, 5.18], [5.93, 6.43, 1.43], [0.4, 5.6, 5.63], [2.88, 0.43, 4.15], [9.93, 4.14, 4.16]]}}, "density": {"method": "The volume that VASP's r²SCAN+rVV10 gave after the learned potential's quench.", "known_error": "It was 4% from the measured density (root mean square) in 45 oxide glasses and dense films.", "g_per_cm3": 4.4}, "thermal_conductivity": {"method": "Calculated by the harmonic theory of Allen and Feldman, in r²SCAN+rVV10 without spin, by our plane-wave PAW DFT code. That relaxed the cell's atoms again at its volume, to 0.003 eV/Å, and found its force constants by perturbation theory, at 500 eV and Γ. They were interpolated to 4×4×4 wavevectors, with the long-ranged forces of the Born charges. A mode's diffusivity sums its couplings to the others by the heat flux, and we gave that sum's delta function a Gaussian's standard deviation of 1.2 meV, which is four spacings of the lower half of the modes. The modes have Bose–Einstein statistics, and the structure is frozen at every temperature. Anharmonicity, the long free paths of sound waves, any electrons' heat and a film's interfaces are left out.", "known_error": "It usually reads low, and it failed its check on films. For about 55 bulk oxide glasses at room temperature, it gave a median 0.8 of the measured value, and 0.65 to 1.1 for eight in ten. About a quarter of those were measured as diffusivities, which we multiplied by our own heat capacities. For 19 oxide and nitride films the median was 0.8 too, but that range was 0.5 to 1.6, and it predicted the changes between one laboratory's films no better than assuming none. In–Zn and In–Ga–Zn oxides read 0.45 to 0.75, and no oxide of Hf or Zr could be checked. Other temperatures are nearly unchecked, and the cold values can be much lower still, as Si₃N₄'s was at 100 K.", "cautions": ["Some of these results are doubtful; see the notes after them."], "at_300_k_w_per_m_k": 0.856, "along_x_y_and_z_at_300_k_w_per_m_k": [0.869, 0.858, 0.841], "by_temperature_w_per_m_k": {"100 K": 0.387, "150 K": 0.562, "200 K": 0.693, "250 K": 0.788, "300 K": 0.856, "400 K": 0.942, "500 K": 0.99, "600 K": 1.02}, "notes_on_the_results": {"cautions": ["In this cell, some interpolated modes away from Γ are imaginary, and are left out.", "In this cell, halving or doubling the Gaussian changes the value at 100 K by 11%."]}}, "dielectric_response": {"method": "Perturbation theory in r²SCAN+rVV10 by our DFT code, on a shifted 2×2×2 mesh, with the ions' part from the harmonic modes at Γ. One soft mode can dominate that part in a cell.", "known_error": "These weren't themselves checked against measurements. In 356 oxide cells both constants were a median 2% above those of a method in VASP, whose static constant erred by about 25% against measured oxides. That one was 1.6 to 1.8 times too high for five of nine films with much La or Zr, and only 0.4 to 0.6 of the four highest measured constants, those of Nb₂O₅, SrTa₂O₆, LaLuO₃ and a bismuth borate.", "electronic_dielectric_constant": 3.71, "static_dielectric_constant": 15.8, "mean_born_charges_e": {"Al": 2.57, "La": 3.97, "Mg": 1.92, "N": -2.44, "O": -2.2}}, "run_times": ["r²SCAN+rVV10 relaxation, perturbation theory with a field and Allen–Feldman sums in our DFT code (100 atoms): 435 s on 16 vCPUs (AMD EPYC)."]}